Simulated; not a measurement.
{"formula": "CsTmZnTe3", "space_group": "Cmcm", "property": "effective masses", "method": {"name": "r²SCAN+rVV10 without spin–orbit coupling or phonons, as the bare bands' conductivity masses, averaged over each edge's carriers at 300 K", "program": "Our DFT code and BoltzTraP2 26.3.1", "known_error": "We have no test with 4f electrons in the core, and in our tests against HSE06 with spin–orbit coupling, r²SCAN's mean masses were 8% off for the electrons of 12 semiconductors and 13% off for the holes of nine, which were mostly too light."}, "notes": ["A carrier's mass is the harmonic mean over directions.", "The distance to the next band is the least at one k-point, among the states within 0.1 eV of the edge.", "Spin–orbit coupling on its heavy atoms can change the masses markedly.", "Real 4f levels, which are left out, can lie within the gap, and then take the place of a band edge.", "The remaining notes are on the crystal's structure and ground state.", "Tm is calculated as trivalent, with its 4f electrons held in the core, so their moment and levels are left out. Its PAW file is pslibrary's, regenerated with an added f projector that was set by agreement with VASP.", "Tm's empty 4f level may really lie below the conduction band, and narrow the gap.", "The gap in r²SCAN+rVV10 is typically 20 to 30% too narrow, by our tests.", "With spin–orbit coupling a gap in r²SCAN+rVV10 is usually too narrow, so it needn't be nearer the real one than the gap without.", "The ground state's values with spin–orbit coupling are our DFT code's without it, plus the changes that VASP finds in r²SCAN, since our DFT code can't add it with our PAW files that hold 4f electrons in the core."], "caution": "The crystal's structure or ground state is in some doubt; see the notes after the results.", "values": {"electron_mass_mₑ": 0.49, "electron_masses_by_direction_mₑ": {"along a": 0.2, "along c": 1.0, "along b": 8.4}, "electron_density_of_states_mass_mₑ": 1.2, "effective_density_of_conduction_states_at_300_K_per_cm3": 3.3e+19, "conduction_bottom_at": "Γ", "distance_to_the_next_conduction_band_eV": 0.29, "hole_mass_mₑ": 0.44, "hole_masses_by_direction_mₑ": {"along a": 0.18, "along c": 1.1, "along b": 2.6}, "hole_density_of_states_mass_mₑ": 0.73, "effective_density_of_valence_states_at_300_K_per_cm3": 1.6e+19, "valence_top_at": "Γ", "distance_to_the_next_valence_band_eV": 0.1}, "structure": {"cell": {"a": 4.346, "b": 16.742, "c": 11.509}, "sites": [["Cs", "4c", 0, 0.2549, 0.25], ["Tm", "4a", 0, 0, 0], ["Zn", "4c", 0, 0.5401, 0.25], ["Te", "4c", 0, 0.9419, 0.25], ["Te", "8f", 0, 0.3784, 0.5547]], "relaxed_in": "r²SCAN+rVV10", "starting_structure": "a measured one from the Crystallography Open Database"}, "ground_state": {"method": "r²SCAN+rVV10", "program": "our DFT code", "energy_above_hull_meV_per_atom": 0, "magnetic_order_without_4f_moments": "none"}, "notes_on_the_results": {"notes": ["The remaining notes are on the crystal's structure and ground state.", "The ground state's band edges weren't searched for again with spin–orbit coupling, so its gap with that may be too wide."]}, "run_times": {"this_property": ["Our DFT code, r²SCAN+rVV10 single point with band energies, 6 runs (12 atoms, 24 k-points): from 7 s (bands at 34 k-points) to 25 s (bands at 249 k-points) on 16 vCPUs (AMD EPYC), summing to 1.8 min.", "BoltzTraP2, band interpolation and Boltzmann transport (12 atoms, 6 bands, 633 irreducible k-points): 16 s on 4 vCPUs (AMD EPYC).", "Together these used 30 vCPU-minutes."]}}